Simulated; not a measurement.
{"formula": "Pd2Ge", "space_group": "Pnma", "property": "plasma frequency and Fermi velocity", "method": {"name": "r²SCAN", "program": "The DFT code and BoltzTraP2 26.3.1", "known_error": "In our tests on 28 metals, its plasma frequencies missed the measured ones by 13% in the median and were mostly too high, most of all in the magnets Fe and FeSn, at 1.7 and 2.6 times the measured."}, "notes": ["BoltzTraP2 interpolated the bands from 495 irreducible k-points. The sums over the Fermi surface are at 300 K, without spin–orbit coupling. The plasma frequency is Drude's, unscreened. All electrons are taken to have one mean free path λ, which isn't calculated. Correlations that make electrons heavier are left out."], "values": {"plasma_frequency_eV": 4.31, "rms_fermi_velocity_1e5_m_per_s": 7.44, "resistivity_times_mean_free_path_1e-16_ohm_m2": 20.6, "lowest_plasma_frequency_eV": 3.6, "highest_plasma_frequency_eV": 4.69, "resistivity_times_mean_free_path_along_best_axis_1e-16_ohm_m2": 16.9, "resistivity_times_mean_free_path_along_worst_axis_1e-16_ohm_m2": 29.8}, "structure": {"cell": {"a": 6.465, "b": 3.739, "c": 7.533}, "sites": [["Pd", "4c", 0.0336, 0.25, 0.1603], ["Pd", "4c", 0.1378, 0.25, 0.5705], ["Ge", "4c", 0.2497, 0.25, 0.8751]], "relaxed_in": "r²SCAN", "starting_structure": "a calculated one from the Alexandria database"}, "ground_state": {"method": "r²SCAN", "program": "dft", "energy_above_hull_meV_per_atom": 11, "magnetic_order": "none"}, "notes_on_the_results": {"notes": ["The plasma frequency is 4.69 eV along a, 4.56 along b and 3.60 along c, with a root mean square of 4.31. On their own k-mesh, these sums have 0.19 states per eV and atom at the Fermi level.", "The resistivity times λ is 16.9 × 10⁻¹⁶ Ω m² along a, 18.9 along b and 29.8 along c, with a harmonic mean of 20.6.", "The remaining notes are on the crystal's structure and ground state.", "The crystal lies 11 meV per atom above another structure of this formula, one from the Materials Project in space group P-62m."]}, "run_times": {"this_property": ["r²SCAN single point with band energies, 5 runs (12 atoms, 270 k-points): from 11 s (bands at 84 k-points) to 29 s (bands at 320 k-points) on 16 vCPUs (AMD EPYC), summing to 1.8 min.", "BoltzTraP2, band interpolation and Boltzmann transport, 3 runs (12 atoms, 4 bands): from 5 s (84 irreducible k-points) to 7 s (495 irreducible k-points) on 4 vCPUs (Intel Xeon), summing to 19 s.", "Together these used 30 vCPU-minutes."]}}